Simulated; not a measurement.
{"material": "amorphous Si₂₀In₁₃Te₆₇", "nominal_atomic_percent": {"In": 13.0, "Si": 20.0, "Te": 67.0}, "how_its_cells_were_made": "A learned potential (a NEP) cooled 6 melts of about 100 atoms (starting temperature 1200 K) at 0.7 K/ps, under 0.3 GPa, and another, PET-MAD, annealed them. VASP, in r²SCAN+rVV10 without spin, then relaxed each glass's atoms and volume at 0 K. The melts were cooled under a load, which was chosen to bring six trial glasses near their measured densities. So fast a quench leaves more disorder than a real glass has, and the composition may really crystallise or unmix.", "cell": "Number 1 of 6. One cell's values scatter about the glass's.", "atoms_in_the_cell": {"In": 12, "Si": 20, "Te": 66}, "structure": {"method": "A learned potential's quench, last relaxed in r²SCAN+rVV10 by our DFT code.", "cubic_cell_side_angstrom": 15.238, "positions_angstrom": {"In": [[5.75, 0.37, 1.5], [13.13, 9.67, 13.29], [13.4, 12.87, 14.98], [12.77, 1.75, 9.49], [1.45, 1.92, 13.96], [4.42, 2.54, 4.39], [12.69, 11.09, 3.0], [0.2, 13.8, 12.14], [2.54, 11.55, 9.5], [14.45, 6.08, 12.17], [13.93, 3.58, 0.45], [8.25, 8.28, 2.19]], "Si": [[11.54, 7.59, 10.85], [0.87, 0.18, 8.1], [8.47, 12.18, 2.66], [4.45, 9.26, 11.41], [6.99, 15.09, 12.74], [7.77, 7.82, 10.81], [3.1, 10.54, 5.42], [14.0, 2.39, 5.53], [9.36, 0.46, 8.78], [5.07, 6.28, 2.55], [0.83, 12.18, 2.53], [4.93, 5.29, 10.33], [14.93, 9.2, 4.87], [6.22, 5.91, 4.57], [8.12, 14.12, 9.92], [6.35, 6.33, 11.93], [2.38, 8.14, 11.11], [8.41, 13.49, 6.3], [11.87, 4.34, 3.94], [13.93, 5.49, 3.72]], "Te": [[9.64, 14.05, 1.38], [11.12, 3.41, 0.19], [0.31, 2.16, 9.51], [6.38, 4.9, 8.27], [0.68, 9.53, 9.95], [14.78, 0.06, 5.94], [7.38, 10.66, 1.02], [5.43, 3.06, 0.4], [0.56, 1.7, 1.3], [3.29, 2.79, 6.94], [9.06, 13.75, 12.22], [0.51, 4.01, 4.68], [10.81, 13.26, 5.5], [5.77, 13.87, 14.57], [9.61, 6.74, 9.46], [4.29, 3.01, 11.28], [1.78, 8.48, 6.04], [4.61, 6.15, 6.51], [0.01, 9.72, 2.34], [2.56, 15.17, 12.46], [8.04, 0.71, 6.64], [11.45, 10.87, 0.3], [13.54, 6.8, 9.6], [11.91, 6.88, 13.27], [10.14, 5.05, 2.18], [0.18, 13.21, 9.25], [3.42, 4.33, 2.19], [8.22, 7.38, 4.88], [3.78, 0.08, 3.35], [13.56, 11.01, 5.83], [1.78, 12.61, 4.83], [0.41, 11.39, 13.94], [7.06, 3.54, 4.41], [6.89, 6.26, 0.84], [10.95, 7.73, 1.55], [1.49, 7.26, 13.32], [3.42, 8.15, 2.23], [8.73, 9.38, 12.58], [10.98, 10.11, 11.07], [2.7, 6.19, 9.53], [11.25, 2.89, 11.48], [9.16, 2.79, 9.64], [10.06, 10.89, 4.21], [4.36, 11.5, 7.37], [5.87, 15.12, 10.48], [2.3, 12.7, 0.59], [8.08, 12.09, 8.4], [5.44, 8.14, 13.5], [13.92, 13.65, 2.44], [6.79, 12.91, 4.43], [12.94, 14.69, 12.97], [4.82, 10.1, 3.59], [8.33, 0.99, 2.46], [4.08, 11.68, 11.85], [3.31, 0.09, 7.56], [14.41, 3.33, 12.85], [8.13, 4.73, 12.68], [14.53, 6.17, 1.38], [3.51, 4.11, 13.69], [11.64, 14.66, 8.5], [5.98, 8.88, 9.39], [7.66, 2.15, 13.86], [10.68, 4.78, 6.12], [12.27, 1.88, 3.75], [13.2, 7.43, 5.15], [12.99, 3.8, 7.45]]}}, "density": {"method": "The volume that VASP's r²SCAN+rVV10 gave after the learned potential's quench.", "known_error": "It was about 4% under the measured density in 32 chalcogenide glasses and films.", "g_per_cm3": 4.86}, "thermal_conductivity": {"method": "Calculated by the harmonic theory of Allen and Feldman, in r²SCAN+rVV10 without spin, by our plane-wave PAW DFT code. That relaxed the cell's atoms again at its volume, to 0.003 eV/Å, and found its force constants by perturbation theory, at 300 eV and Γ. They were interpolated to 4×4×4 wavevectors, with the long-ranged forces of the Born charges. A mode's diffusivity sums its couplings to the others by the heat flux, and we gave that sum's delta function a Gaussian's standard deviation of 0.33 meV, which is four spacings of the lower half of the modes. The modes have Bose–Einstein statistics, and the structure is frozen at every temperature. Anharmonicity, the long free paths of sound waves, any electrons' heat and a film's interfaces are left out.", "known_error": "It usually reads low, and it failed its check on changes. For about 35 chalcogenide glasses and films at room temperature, it gave a median of about 0.75 of the measured value, and 0.6 to 1.15 for eight in ten. Most bulk selenides read about 0.7, as did Ge₂Sb₂Te₅, the best-measured film, while one laboratory's films and two Te-rich glasses mostly read high. It followed the changes among bulk Ge–Ga–Se glasses, but among like tellurides it did worse than assuming none. Other temperatures are unchecked, and many such glasses soften or crystallise below 600 K.", "at_300_k_w_per_m_k": 0.112, "along_x_y_and_z_at_300_k_w_per_m_k": [0.114, 0.109, 0.114], "by_temperature_w_per_m_k": {"100 K": 0.106, "150 K": 0.109, "200 K": 0.111, "250 K": 0.112, "300 K": 0.112, "400 K": 0.113, "500 K": 0.113, "600 K": 0.113}}, "dielectric_response": {"method": "Perturbation theory in r²SCAN+rVV10 by our DFT code, on one shifted k-point, with the ions' part from the harmonic modes at Γ. One soft mode can dominate that part in a cell.", "known_error": "These weren't checked against measurements, and defect levels in a quenched cell's gap can inflate them. In 99 chalcogenide cells the electronic constant was a median 6% above that of a method in VASP, and the static one 9%. In this cell, the program warned that the k-points may be too few for this response.", "electronic_dielectric_constant": 9.95, "static_dielectric_constant": 15.2, "mean_born_charges_e": {"In": 2.54, "Si": 1.74, "Te": -0.99}}, "run_times": ["r²SCAN+rVV10 relaxation, perturbation theory with a field and Allen–Feldman sums in our DFT code (98 atoms): 3,002 s on 16 vCPUs (AMD EPYC)."]}